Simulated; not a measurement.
{"formula": "Ba3CeHf2O9", "space_group": "P-3m1", "property": "electric field gradients and quadrupole couplings", "method": {"name": "r²SCAN", "program": "dft", "known_error": "In our tests on 74 crystals, 83 quadrupole couplings of various elements lay typically 10% from the measured ones, and within 25% four times in five, though small ones can be far off."}, "notes": ["The gradients are for atoms at rest. Vzz is the tensor's principal value of largest size. A coupling is the size of eQVzz/h, for the isotope's tabulated quadrupole moment Q (Stone, IAEA, INDC(NDS)-0833, 2021). A site's number counts its element's sites in the structure's order.", "Spin–orbit coupling is left out, which can move the gradients at and beside Ce and Hf. In our tests it moved some heavy elements' by next to nothing, and Bi's in Bi₂Se₃ by over half.", "The remaining notes are on the crystal's structure and ground state.", "The gap in r²SCAN is typically 20 to 30% too narrow, by our tests."], "values": {"sites": {"Ba1": {"Vzz_1e21_V_per_m2": 1.18, "asymmetry": 0.0, "isotope": "137Ba", "quadrupole_coupling_size_MHz": 6.73, "highest_NQR_line_MHz": 3.36}, "Ba2": {"Vzz_1e21_V_per_m2": -0.22, "asymmetry": 0.0, "isotope": "137Ba", "quadrupole_coupling_size_MHz": 1.23, "highest_NQR_line_MHz": 0.614}, "Ce": {"Vzz_1e21_V_per_m2": -3.68, "asymmetry": 0.0}, "Hf": {"Vzz_1e21_V_per_m2": 1.43, "asymmetry": 0.0, "isotope": "177Hf", "quadrupole_coupling_size_MHz": 116, "highest_NQR_line_MHz": 25.0}, "O1": {"Vzz_1e21_V_per_m2": -0.6, "asymmetry": 0.51, "Vzz_axis": "at 18° to its shortest bond (to Hf)", "isotope": "17O", "quadrupole_coupling_size_MHz": 0.373, "highest_NQR_line_MHz": 0.107}, "O2": {"Vzz_1e21_V_per_m2": -1.38, "asymmetry": 0.07, "Vzz_axis": "along its bonds to Ce and Hf", "isotope": "17O", "quadrupole_coupling_size_MHz": 0.852, "highest_NQR_line_MHz": 0.255}}}, "structure": {"cell": {"a": 6.025, "c": 7.403}, "sites": [["Ba", "1a", 0, 0, 0], ["Ba", "2d", "1/3", "2/3", 0.3306], ["Ce", "1b", 0, 0, 0.5], ["Hf", "2d", "1/3", "2/3", 0.8414], ["O", "3e", 0.5, 0, 0], ["O", "6i", 0.1726, 0.8274, 0.6765]], "relaxed_in": "r²SCAN", "starting_structure": "a calculated one from the Alexandria database"}, "ground_state": {"method": "r²SCAN", "program": "dft", "energy_above_hull_meV_per_atom": 20, "magnetic_order": "none"}, "notes_on_the_results": {"notes": ["By Löwdin's projections, O1's p orbital along the axis of Vzz holds 1.67 electrons, and the two across it 1.67 each on average; O2's p orbital along the axis of Vzz holds 1.63 electrons, and the two across it 1.65 each on average. These counts move charge from anions to cations, so they compare only between sites with like neighbours, and to about 0.03 electron. In our tests an imbalance of under 0.2 electron followed the gradient poorly."]}, "run_times": {"this_property": ["r²SCAN single point with electric field gradients (15 atoms, 144 k-points): 23 s on 4 vCPUs (Intel Xeon).", "r²SCAN single point (15 atoms, 144 k-points): 32 s on 4 vCPUs (Intel Xeon).", "Together these used 3.7 vCPU-minutes."]}}